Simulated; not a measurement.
{"formula": "ScOs2", "space_group": "P6_3/mmc", "property": "relaxed structure and ground state", "method": {"name": "PBE0", "program": "dft", "in_general": "The crystal is relaxed with density functional theory in a plane-wave PAW code, using PBE0, a hybrid functional with a quarter of exact exchange, with spin. DFT starts from a learned potential's guess (PET-MAD or PET-OMat) where that lies near the starting structure, and from the starting structure too where the guess goes far. A few collinear magnetic orders are tried wherever a moment survives, and the relaxation keeps the starting symmetry unless such an order lowers it. All this is at 0 K, for perfectly ordered crystals, without zero-point energy, spin–orbit coupling, a Hubbard U or long-range dispersion forces. Here r²SCAN relaxes each crystal first and searches its magnetic orders. PBE0 then relaxes it again on a coarser k-mesh, and its energy is corrected to the usual mesh by the change that r²SCAN shows between the two. In HSE06, where we tested it, that leaves an error of about 2 meV per atom in an insulator, and up to 20 in a metal. Where both functionals give a crystal no moments and a gap of over 0.15 eV, and r²SCAN shows that the coarser mesh displaces its structure, that is corrected in the same way.", "caveats": ["In a magnetic alloy or element, PBE0 has several states of the d orbitals, and one of lower symmetry may lie below this one. In our tests in HSE06 one did in four of eight such metals, by 0.04 to 0.21 eV per atom."]}, "notes": ["In a magnetic alloy or element, PBE0 has several states of the d orbitals, and one of lower symmetry may lie below this one. In our tests in HSE06 one did in four of eight such metals, by 0.04 to 0.21 eV per atom.", "PBE0 began from r²SCAN's result, and ran on a coarser k-mesh. Its energy is corrected to the usual mesh by the change that r²SCAN shows between the two, which in a metal leaves it uncertain by 5 to 20 meV per atom."], "values": {"volume_Å3_per_atom": 16.41, "density_g_per_cm3": 14.35, "formation_energy_eV_per_atom": -0.382, "band_gap_eV": 0.0, "magnetic_order": "ferromagnetic", "net_spin_moment_μB_per_formula_unit": 0.73, "largest_atomic_spin_moment_μB": 0.4}, "structure": {"cell": {"a": 5.157, "c": 8.551}, "sites": [["Sc", "4f", "1/3", "2/3", 0.0677], ["Os", "2a", 0, 0, 0], ["Os", "6h", 0.8263, 0.6526, 0.25]], "relaxed_in": "PBE0", "starting_structure": "a calculated one from the Materials Project", "before_relaxation": {"space_group": "P6_3/mmc", "cell": {"a": 5.177, "c": 8.597}, "sites": [["Sc", "4f", "1/3", "2/3", 0.067], ["Os", "2a", 0, 0, 0], ["Os", "6h", 0.8272, 0.6544, 0.25]]}}, "notes_on_the_results": {"notes": ["Relaxed ScOs₂: space group P6_3/mmc, 12 atoms in the primitive cell, 16.41 Å³ per atom, 14.35 g/cm³", "Neighbours: Sc has 12 Os (6 at 3.01, 3 at 3.03 and 3 at 3.07 Å) and 4 Sc (1 at 3.12 and 3 at 3.20 Å). Os1 has 6 Os at 2.64 Å and 6 Sc at 3.03 Å [icosahedron]. Os2 has 6 Os (2 at 2.47, 2 at 2.64 and 2 at 2.69 Å) and 6 Sc (4 at 3.01 and 2 at 3.07 Å) [icosahedron].", "Formation energy: −0.382 eV per atom, from hcp Sc (space group P6_3/mmc, ferromagnetic in the lowest state that our search found in PBE0, unlike the real metal) and hcp Os (space group P6_3/mmc).", "Magnetism: ferromagnetic, with a net moment of 0.73 μB per formula unit (μ₀M = 0.174 T). The moments within atomic spheres, whose radii are about 0.4 of each atom's shortest bond and so grow with it, are Os1 0.40, Os2 0.32 μB. r²SCAN gives smaller moments or none. These came from a start with parallel high spins in PBE0, which ended 5 meV per atom below its run from r²SCAN's state, before any atom moved. Opposed spins of that size weren't tried, so they may lie lower.", "r²SCAN had relaxed the crystal to 16.52 Å³ per atom.", "Band gap (PBE0): none, so it is a metal."]}, "run_times": {"this_calculation": ["r²SCAN single point, 18 runs (12 atoms): from 5 s (75 k-points) to 40 s (196 k-points, spin-polarised, light settings) on 4 vCPUs (AMD EPYC), summing to 5.7 min.", "r²SCAN single point, 6 runs (spin-polarised): from 11 s (12 atoms, 600 k-points) to 28 s (12 atoms, 196 k-points, light settings) on 16 vCPUs (AMD EPYC), summing to 1.8 min.", "r²SCAN relaxation, 2 runs (12 atoms): 10 s (245 k-points, 6 steps) and 14 s (600 k-points, 4 steps) on 16 vCPUs (AMD EPYC).", "PBE0 single point, 3 runs (12 atoms, 75 k-points): from 63 s to 3.2 min (spin-polarised) on 16 vCPUs (AMD EPYC), summing to 6.4 min.", "PBE0 relaxation, 2 runs (12 atoms, 75 k-points): 3.4 min (7 steps) and 7.4 min (spin-polarised, 5 steps) on 16 vCPUs (AMD EPYC).", "Together these used 5.6 vCPU-hours."]}}